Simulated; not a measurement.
{"subject": "A step of wet etching: the Si–O bond of Si(CH₃)₂(OH)–OSi(OH)₃, attacked in water by HF with H₃PO₄, with 3 further water molecules", "context": "The cluster is a free molecule that stands for one site of a low-k organosilicate, with no lattice to hold it. The etchant is met in hot phosphoric acid with a fluoride. Clusters and etchants are crossed systematically, so this needn't be a workable etch, and one step's rate isn't a film's etch rate.", "cluster_smiles": "C[Si:1](C)(O)[O:2][Si](O)(O)O", "etchant_smiles": "[FH:3].OP(O)(O)=O", "numbered_atoms": "1 is the centre, 2 leaves it, and 3 or an atom like it attacks. Protons on N, O, S and halogens are free to move, so the names are of the starting forms.", "total_charge": 0, "method": {"search": "A learned potential (OrbMol-v2), with a correction for the solvent that we fitted to DFT, searched at random for the complexes, intermediates and saddles, with protons passing directly or by way of the other molecules. It kept only paths on which the named etchant breaks the named bond, though a water may bind the centre too, and which leave the cluster's other bonds whole. So an attack by another of the molecules, on another bond or on a capping group may be faster. Most of that search ran on a quicker network that we taught to copy the potential, which then refined the lowest. All structures are closed shells, so no path by way of radicals, or of the solid's own electrons and holes, was searched.", "structures_and_vibrations": "B3LYP-D4 in PySCF, in a C-PCM continuum of water with SMD's radii (but at least 2 Å for metals), then converged the lowest candidates, followed each saddle downhill to both its ends by relaxations in short steps, and gave the vibrations, by differences of its forces. Its basis is def2-SVP on H to F, and def2-TZVP on heavier atoms without the main groups' f functions, with diffuse functions on N, chalcogens and halogens. Every structure, vibration and energy here is from DFT or beyond. ", "energies": "Final energies are single points by PySCF, in the def2-TZVPD basis with density fitting, in SMD's continuum of water at 25 °C, with SMD18's radii for Br and I and at least 2 Å for each metal. Elements past Kr have def2's scalar-relativistic core potentials, and there is no other relativity, no spin–orbit coupling and no counterpoise correction. The second continuum is C-PCM, with 1.2 times the van der Waals radii (1.32 Å for H, and at least 2.4 Å for metals) and no surface tensions. The values in a vacuum are on the same structures. There most ions with two or more negative charges don't bind their last electrons, which only the basis holds in. CCSD(T) is a composite estimate of its basis limit in a vacuum, with ωB97M-V's solvation energy added: Hartree–Fock in quadruple zeta, MP2's correlation extrapolated from triple and quadruple zeta (both by PySCF), and Psi4's DLPNO-CCSD(T) less its local MP2 in triple zeta, with its normal cut-offs, but for a tight one on pairs and looser ones on triples. The bases are jun-cc-pV(n+d)Z for H, B to F and Al to Cl, cc-pwCVnZ for the d block, and aug-cc-pwCVnZ less its highest diffuse shell for the heavier p block, with core potentials from Cu on. The d block's outer cores and the heavier p block's d shells are correlated, and other cores are frozen. On 14 small reactions of ours, the local approximation was 0.014 eV (0.6% of their mean size) from canonical CCSD(T) on average, and at most 0.04 eV (3%), and bound every complex a little too weakly.", "charges_and_bond_orders": "Charges, Wiberg's bond orders (both in intrinsic atomic orbitals) and frontier levels are ωB97M-V's in SMD. Atoms are numbered by their lines in that point's own structure, and angles are in degrees.", "free_energies": "A free energy adds to each method's energy the zero-point and thermal terms of a rigid rotor and harmonic oscillator, with Grimme's free-rotor entropy for soft modes, at 1 mol/L. Each state is the lowest arrangement that was found for it, with no symmetry number or entropy of conformers, so values are for one bond. Changes of conformer and of hydrogen bonds, the moves of protons away from an intermediate's centre or within the reactants' and products' complexes, and a metal's uptake of water are all taken to be fast.", "barriers_and_rates": "The barrier is the largest rise in free energy along the path, from the separate reactants, their complex, or any intermediate that is reached before that rise's top. B3LYP-D4, with estimated thermal terms, judges which minima off the path are so reached. But where such a minimum seemed deep enough to raise the barrier, and its way in lay within about 30 kJ/mol of that top, ωB97M-V at 25 °C settles it for all methods. Every method's barrier is along the path that is lowest by ωB97M-V, which needn't be its own lowest. Rates are Eyring's, with no tunnelling or recrossing. The continuum is that of pure water at 25 °C at every temperature, which is a rough stand-in for a hot or concentrated bath, and its own entropy is counted in the energy. Bringing molecules together costs a gas's entropy here, so a barrier from the separate reactants probably grows too fast with temperature, by roughly 15 kJ/mol in 100 K, and these rates give no reliable activation energy."}, "known_errors": "These calculations missed their check against measurements, in every method. On 31 measured rates of molecules in water, ωB97M-V's barriers are 13 kJ/mol (17%) off on average, which is over a hundredfold in rate. It orders 49 of 53 clearly different pairs of molecules' rates rightly, but its differences are about as far off as the measured ones are large. Against 19 etch rates of Si, Ge and their compounds, each taken as one site's barrier, it's 27 kJ/mol (30%) off, and orders only 16 of 21 clear pairs rightly, so it doesn't predict selectivities. Its 22 activation energies are 30 kJ/mol (51%) too low on average. No molecule tested an oxidation, fluoride's attack on Si, or any bond of Si or Ge but Si–O, and nothing tested HfO₂, ZrO₂, a low-k film or any III–V compound but AlN. For Si–O bonds, ωB97M-V's barriers are 13 kJ/mol (19%) too high on average for four methylsiloxanes with H₃O⁺ and OH⁻, but 30 (30%) too low against six etch rates of silica. In our own tests, three new searches in place of the one, with an earlier and less thorough way of following them up, moved 102 barriers by 4 kJ/mol (6%) on average, 13 of them by over 10, and by at most 26. Converging and vibrating the structures again in a triple-zeta basis on every atom moved 21 smaller cases' barriers by 1.2 kJ/mol (1.4%) on average, and by at most 4. The forces leave out the grid's response. Adding it, on a finer grid, moved 34 structures' free energies by 0.3 kJ/mol on average (0.4% of a typical barrier), and by at most 3.", "separate_reactants": {"about": "The zero of every level is the cluster alone at 1 mol/L, and the etchant together with its waters at 1 mol/L, each in the continuum. That leaves out the coming together of HF and H₃PO₄ from a dilute bath, whose free energy is +3 kJ/mol by ωB97M-V at 1 mol/L, from three waters round each.", "cluster": {"centre": "Si2", "centre's_charge": 1.74, "centre's_neighbours": [{"atoms": "Si2–O5", "group": "O(Si), which leaves", "length_ang": 1.662, "bond_order": 0.69, "charge": -1.02, "hydrogen_bonds_accepted": 0}, {"atoms": "Si2–C1", "group": "CH₃", "length_ang": 1.854, "bond_order": 0.81, "charge": -0.94, "angle_from_the_leaving_atom": 108}, {"atoms": "Si2–C3", "group": "CH₃", "length_ang": 1.847, "bond_order": 0.83, "charge": -0.92, "angle_from_the_leaving_atom": 108}, {"atoms": "Si2–O4", "group": "OH", "length_ang": 1.663, "bond_order": 0.75, "charge": -0.91, "hydrogen_bonds_accepted": 0, "angle_from_the_leaving_atom": 109}], "highest_filled_eV": -10.476, "lowest_empty_eV": 0.601}, "etchant_with_its_waters": {"molecules": "H₃PO₄ + HF + 3 H₂O", "highest_filled_eV": -11.449}}, "mechanism": "associative: the centre takes a new group, and the bond breaks afterwards", "lowest_path_found": [{"point": "the reactants' complex", "molecules": "Si₂C₂H₁₀O₅ + H₃PO₄ + F⁻ + H₃O⁺ + 2 H₂O", "free_energy_at_25_C_kJ_per_mol": {"ωB97M-V": 15.3, "PBE0-D3(BJ)": 4.9, "r²SCAN-D4": 1.0, "LC-ωPBE-D3(BJ)": 11.9, "ωB97M-V in C-PCM": 21.2}, "energy_without_thermal_terms_by_ωB97M-V_kJ_per_mol": -60.1, "centre": "Si2", "centre's_charge": 1.71, "centre's_neighbours": [{"atoms": "Si2–O5", "group": "O(Si), which leaves", "length_ang": 1.686, "bond_order": 0.66, "charge": -1.0, "hydrogen_bonds_accepted": 1}, {"atoms": "Si2–C1", "group": "CH₃", "length_ang": 1.849, "bond_order": 0.83, "charge": -0.92, "angle_from_the_leaving_atom": 106}, {"atoms": "Si2–C3", "group": "CH₃", "length_ang": 1.848, "bond_order": 0.84, "charge": -0.92, "angle_from_the_leaving_atom": 109}, {"atoms": "Si2–O4", "group": "OH", "length_ang": 1.66, "bond_order": 0.75, "charge": -0.89, "hydrogen_bonds_accepted": 1, "angle_from_the_leaving_atom": 108}], "imaginary_modes_counted_as_real_per_cm": ["72i"]}, {"point": "saddle 1", "what": "Between the two ends of its descents, Si2–F10 forms, H29 moves from F10 to O18, H32 moves from O14 to O4 and H37 moves from O18 to O16.", "unstable_mode_per_cm": "156i", "that_mode_mostly_changes": ["Si2–F10"], "free_energy_at_25_C_kJ_per_mol": {"ωB97M-V": 82.6, "PBE0-D3(BJ)": 78.7, "r²SCAN-D4": 71.3, "LC-ωPBE-D3(BJ)": 81.0, "ωB97M-V in C-PCM": 92.9}, "energy_without_thermal_terms_by_ωB97M-V_kJ_per_mol": 8.6, "centre": "Si2", "centre's_charge": 1.69, "centre's_neighbours": [{"atoms": "Si2–O5", "group": "O(Si), which leaves", "length_ang": 1.65, "bond_order": 0.72, "charge": -1.0, "hydrogen_bonds_accepted": 0}, {"atoms": "Si2–C1", "group": "CH₃", "length_ang": 1.847, "bond_order": 0.85, "charge": -0.91, "angle_from_the_leaving_atom": 117}, {"atoms": "Si2–C3", "group": "CH₃", "length_ang": 1.845, "bond_order": 0.86, "charge": -0.9, "angle_from_the_leaving_atom": 117}, {"atoms": "Si2–O4", "group": "OH₂", "length_ang": 1.812, "bond_order": 0.5, "charge": -0.72, "hydrogen_bonds_accepted": 0, "angle_from_the_leaving_atom": 93}, {"atoms": "Si2–F10", "group": "F", "length_ang": 2.403, "bond_order": 0.15, "charge": -0.67, "hydrogen_bonds_accepted": 2, "angle_from_the_leaving_atom": 79}], "other_changing_bonds": [{"atoms": "O4–H32", "length_ang": 1.045, "bond_order": 0.61}, {"atoms": "O14–H32", "length_ang": 1.464, "bond_order": 0.21}, {"atoms": "O16–H37", "length_ang": 1.057, "bond_order": 0.6}, {"atoms": "O18–H37", "length_ang": 1.451, "bond_order": 0.24}]}, {"point": "intermediate 1", "what": "an adduct", "molecules": "Si₂C₂H₁₁O₅F + H₂PO₄⁻ + H₃O⁺ + 2 H₂O", "free_energy_at_25_C_kJ_per_mol": {"ωB97M-V": 51.6, "PBE0-D3(BJ)": 53.2, "r²SCAN-D4": 47.8, "LC-ωPBE-D3(BJ)": 54.6, "ωB97M-V in C-PCM": 63.6}, "energy_without_thermal_terms_by_ωB97M-V_kJ_per_mol": -26.4, "centre": "Si2", "centre's_charge": 1.71, "centre's_neighbours": [{"atoms": "Si2–O5", "group": "O(Si), which leaves", "length_ang": 1.672, "bond_order": 0.67, "charge": -1.0, "hydrogen_bonds_accepted": 0}, {"atoms": "Si2–C1", "group": "CH₃", "length_ang": 1.864, "bond_order": 0.83, "charge": -0.91, "angle_from_the_leaving_atom": 117}, {"atoms": "Si2–C3", "group": "CH₃", "length_ang": 1.863, "bond_order": 0.83, "charge": -0.9, "angle_from_the_leaving_atom": 117}, {"atoms": "Si2–O4", "group": "OH₂", "length_ang": 2.098, "bond_order": 0.3, "charge": -0.74, "hydrogen_bonds_accepted": 0, "angle_from_the_leaving_atom": 85}, {"atoms": "Si2–F10", "group": "F", "length_ang": 1.746, "bond_order": 0.47, "charge": -0.61, "hydrogen_bonds_accepted": 1, "angle_from_the_leaving_atom": 92}]}, {"point": "saddle 2", "what": "Between the two ends of its descents, H31 moves from O4 to O13.", "unstable_mode_per_cm": "604i", "that_mode_mostly_changes": ["O4–H31", "O13–H31"], "free_energy_at_25_C_kJ_per_mol": {"ωB97M-V": 70.3, "PBE0-D3(BJ)": 66.3, "r²SCAN-D4": 57.7, "LC-ωPBE-D3(BJ)": 68.9, "ωB97M-V in C-PCM": 79.4}, "energy_without_thermal_terms_by_ωB97M-V_kJ_per_mol": -0.3, "note": "By ωB97M-V, with the thermal terms, it lies under a neighbouring minimum, and so is no barrier from that side.", "centre": "Si2", "centre's_charge": 1.69, "centre's_neighbours": [{"atoms": "Si2–O5", "group": "O(Si), which leaves", "length_ang": 1.836, "bond_order": 0.47, "charge": -1.01, "hydrogen_bonds_accepted": 1}, {"atoms": "Si2–C1", "group": "CH₃", "length_ang": 1.867, "bond_order": 0.83, "charge": -0.9, "angle_from_the_leaving_atom": 97}, {"atoms": "Si2–C3", "group": "CH₃", "length_ang": 1.869, "bond_order": 0.82, "charge": -0.91, "angle_from_the_leaving_atom": 94}, {"atoms": "Si2–O4", "group": "OH", "length_ang": 1.767, "bond_order": 0.58, "charge": -0.75, "hydrogen_bonds_accepted": 1, "angle_from_the_leaving_atom": 84}, {"atoms": "Si2–F10", "group": "F", "length_ang": 1.815, "bond_order": 0.41, "charge": -0.64, "hydrogen_bonds_accepted": 1, "angle_from_the_leaving_atom": 167}], "other_changing_bonds": [{"atoms": "O4–H31", "length_ang": 1.213, "bond_order": 0.4}, {"atoms": "O13–H31", "length_ang": 1.195, "bond_order": 0.43}]}, {"point": "intermediate 2", "what": "an adduct", "molecules": "Si₂C₂H₁₀O₅F⁻ + H₃PO₄ + H₃O⁺ + 2 H₂O", "free_energy_at_25_C_kJ_per_mol": {"ωB97M-V": 71.6, "PBE0-D3(BJ)": 70.4, "r²SCAN-D4": 62.8, "LC-ωPBE-D3(BJ)": 72.7, "ωB97M-V in C-PCM": 78.9}, "energy_without_thermal_terms_by_ωB97M-V_kJ_per_mol": -7.3, "centre": "Si2", "centre's_charge": 1.68, "centre's_neighbours": [{"atoms": "Si2–O5", "group": "O(Si), which leaves", "length_ang": 1.882, "bond_order": 0.44, "charge": -1.01, "hydrogen_bonds_accepted": 1}, {"atoms": "Si2–C1", "group": "CH₃", "length_ang": 1.869, "bond_order": 0.82, "charge": -0.91, "angle_from_the_leaving_atom": 95}, {"atoms": "Si2–C3", "group": "CH₃", "length_ang": 1.871, "bond_order": 0.82, "charge": -0.9, "angle_from_the_leaving_atom": 92}, {"atoms": "Si2–O4", "group": "OH", "length_ang": 1.735, "bond_order": 0.64, "charge": -0.82, "hydrogen_bonds_accepted": 2, "angle_from_the_leaving_atom": 84}, {"atoms": "Si2–F10", "group": "F", "length_ang": 1.814, "bond_order": 0.41, "charge": -0.64, "hydrogen_bonds_accepted": 1, "angle_from_the_leaving_atom": 169}]}, {"point": "saddle 3", "what": "Between the two ends of its descents, Si2–O5 breaks and H32 moves from O14 to O5.", "unstable_mode_per_cm": "695i", "that_mode_mostly_changes": ["O5–H32", "O14–H32"], "free_energy_at_25_C_kJ_per_mol": {"ωB97M-V": 71.0, "PBE0-D3(BJ)": 68.1, "r²SCAN-D4": 59.5, "LC-ωPBE-D3(BJ)": 71.3, "ωB97M-V in C-PCM": 80.6}, "energy_without_thermal_terms_by_ωB97M-V_kJ_per_mol": -0.9, "note": "By ωB97M-V, with the thermal terms, it lies under a neighbouring minimum, and so is no barrier from that side.", "centre": "Si2", "centre's_charge": 1.69, "centre's_neighbours": [{"atoms": "Si2–O5", "group": "O(Si), which leaves", "length_ang": 2.035, "bond_order": 0.33, "charge": -0.95, "hydrogen_bonds_accepted": 1}, {"atoms": "Si2–C1", "group": "CH₃", "length_ang": 1.864, "bond_order": 0.83, "charge": -0.91, "angle_from_the_leaving_atom": 91}, {"atoms": "Si2–C3", "group": "CH₃", "length_ang": 1.864, "bond_order": 0.83, "charge": -0.91, "angle_from_the_leaving_atom": 89}, {"atoms": "Si2–O4", "group": "OH", "length_ang": 1.718, "bond_order": 0.66, "charge": -0.83, "hydrogen_bonds_accepted": 2, "angle_from_the_leaving_atom": 81}, {"atoms": "Si2–F10", "group": "F", "length_ang": 1.757, "bond_order": 0.46, "charge": -0.62, "hydrogen_bonds_accepted": 1, "angle_from_the_leaving_atom": 170}], "other_changing_bonds": [{"atoms": "O5–H32", "length_ang": 1.23, "bond_order": 0.38}, {"atoms": "O14–H32", "length_ang": 1.184, "bond_order": 0.44}]}, {"point": "the products' complex", "molecules": "SiC₂H₇OF + SiH₄O₄ + H₃PO₄ + 3 H₂O", "free_energy_at_25_C_kJ_per_mol": {"ωB97M-V": -0.9, "PBE0-D3(BJ)": -5.2, "r²SCAN-D4": -8.9, "LC-ωPBE-D3(BJ)": -0.1, "ωB97M-V in C-PCM": 4.4}, "energy_without_thermal_terms_by_ωB97M-V_kJ_per_mol": -68.3, "centre": "Si2", "centre's_charge": 1.78, "centre's_neighbours": [{"atoms": "Si2–O5", "group": "OH(Si), which leaves", "length_ang": 4.516, "bond_order": 0, "charge": -0.93, "hydrogen_bonds_accepted": 0}, {"atoms": "Si2–C1", "group": "CH₃", "length_ang": 1.844, "bond_order": 0.83, "charge": -0.94}, {"atoms": "Si2–C3", "group": "CH₃", "length_ang": 1.842, "bond_order": 0.84, "charge": -0.93}, {"atoms": "Si2–O4", "group": "OH", "length_ang": 1.661, "bond_order": 0.73, "charge": -0.86, "hydrogen_bonds_accepted": 1}, {"atoms": "Si2–F10", "group": "F", "length_ang": 1.637, "bond_order": 0.61, "charge": -0.59, "hydrogen_bonds_accepted": 0}]}], "barrier": {"at_25_C_kJ_per_mol": {"ωB97M-V": 82.6, "PBE0-D3(BJ)": 78.7, "r²SCAN-D4": 71.3, "LC-ωPBE-D3(BJ)": 81.0, "ωB97M-V in C-PCM": 92.9}, "range_over_the_methods_kJ_per_mol": 21.6, "that_range_as_percent_of_ωB97M-V's_barrier": 26, "by_ωB97M-V_it_runs": "from the separate reactants to saddle 1", "its_parts_by_ωB97M-V_kJ_per_mol": {"energy_in_a_vacuum": -40.5, "the_continuum": 49.2, "zero_point_energy": 12.7, "thermal_enthalpy": -3.9, "minus_T_times_entropy": 65.2}, "the_same_rise_by_the_structures'_B3LYP-D4_kJ_per_mol": 65.9}, "rates": [{"celsius": 25, "barrier_by_ωB97M-V_kJ_per_mol": 82.6, "log10_of_the_rate_per_second_with_1_mol_per_L_of_etchant_with_its_parts_together": {"ωB97M-V": -1.7, "PBE0-D3(BJ)": -1.0, "r²SCAN-D4": 0.3, "LC-ωPBE-D3(BJ)": -1.4, "ωB97M-V in C-PCM": -3.5}}, {"celsius": 80, "barrier_by_ωB97M-V_kJ_per_mol": 95.1, "log10_of_the_rate_per_second_with_1_mol_per_L_of_etchant_with_its_parts_together": {"ωB97M-V": -1.2, "PBE0-D3(BJ)": -0.6, "r²SCAN-D4": 0.5, "LC-ωPBE-D3(BJ)": -1.0, "ωB97M-V in C-PCM": -2.7}}, {"celsius": 160, "barrier_by_ωB97M-V_kJ_per_mol": 113.5, "log10_of_the_rate_per_second_with_1_mol_per_L_of_etchant_with_its_parts_together": {"ωB97M-V": -0.7, "PBE0-D3(BJ)": -0.3, "r²SCAN-D4": 0.6, "LC-ωPBE-D3(BJ)": -0.5, "ωB97M-V in C-PCM": -2.0}}], "another_path": {"mechanism": "associative: the centre takes a new group, and the bond breaks afterwards", "points": ["the reactants' complex", "saddle 1", "intermediate 1", {"point": "saddle 4", "what": "Between the two ends of its descents, Si2–O5 breaks, H29 moves from O18 to O11, H36 moves from O17 to O5 and H38 moves from O4 to O18.", "unstable_mode_per_cm": "583i", "that_mode_mostly_changes": ["O5–H36", "O17–H36"], "free_energy_at_25_C_kJ_per_mol": {"ωB97M-V": 77.7, "PBE0-D3(BJ)": 74.6, "r²SCAN-D4": 65.9, "LC-ωPBE-D3(BJ)": 76.5, "ωB97M-V in C-PCM": 88.2}, "energy_without_thermal_terms_by_ωB97M-V_kJ_per_mol": 5.2, "centre": "Si2", "centre's_charge": 1.73, "centre's_neighbours": [{"atoms": "Si2–O5", "group": "O(Si), which leaves", "length_ang": 1.97, "bond_order": 0.37, "charge": -0.94, "hydrogen_bonds_accepted": 1}, {"atoms": "Si2–C1", "group": "CH₃", "length_ang": 1.862, "bond_order": 0.82, "charge": -0.91, "angle_from_the_leaving_atom": 90}, {"atoms": "Si2–C3", "group": "CH₃", "length_ang": 1.865, "bond_order": 0.82, "charge": -0.91, "angle_from_the_leaving_atom": 93}, {"atoms": "Si2–O4", "group": "OH₂", "length_ang": 1.758, "bond_order": 0.57, "charge": -0.7, "hydrogen_bonds_accepted": 0, "angle_from_the_leaving_atom": 82}, {"atoms": "Si2–F10", "group": "F", "length_ang": 1.717, "bond_order": 0.49, "charge": -0.66, "hydrogen_bonds_accepted": 0, "angle_from_the_leaving_atom": 167}], "other_changing_bonds": [{"atoms": "O4–H38", "length_ang": 1.034, "bond_order": 0.62}, {"atoms": "O5–H36", "length_ang": 1.245, "bond_order": 0.38}, {"atoms": "O17–H36", "length_ang": 1.18, "bond_order": 0.45}, {"atoms": "O18–H38", "length_ang": 1.517, "bond_order": 0.2}]}, "the products' complex"], "barrier_at_25_C_kJ_per_mol": {"ωB97M-V": 82.6, "PBE0-D3(BJ)": 78.7, "r²SCAN-D4": 71.3, "LC-ωPBE-D3(BJ)": 81.0, "ωB97M-V in C-PCM": 92.9}}, "net_reaction": {"about": "That bond's reaction with the neutral reagent, between separate molecules in the continuum with no explicit water, each at 1 mol/L but for water, which is pure. Against eight measured equilibria, ωB97M-V's net reactions are 28 kJ/mol (109%) too favourable for the four in which HF replaces a borate's OH, and 6 (47%) off on average for the rest. Against the NBS tables (Wagman et al., J. Phys. Chem. Ref. Data 11, Suppl. 2, 1982), ωB97M-V in SMD hydrates a lone HF 14 kJ/mol (43%) too weakly, and a water 4 kJ/mol (16%) too strongly, which by itself makes the side with HF too high.", "smiles": "C[Si](C)(O)O[Si](O)(O)O + F >> C[Si](C)(O)F + O[Si](O)(O)O", "free_energy_at_25_C_kJ_per_mol": {"ωB97M-V": -39.1, "PBE0-D3(BJ)": -37.1, "r²SCAN-D4": -41.9, "LC-ωPBE-D3(BJ)": -35.7, "CCSD(T)": -37.4, "ωB97M-V in C-PCM": -36.4}, "energy_without_thermal_terms_by_ωB97M-V_kJ_per_mol": -28.6}, "other_saddles_or_held_points": {"about": "These are the structures' own B3LYP-D4 energies, with no thermal terms, above the reactants' complex. None is on the paths above.", "list": [{"between": ["the reactants' complex", "a side reaction's product"], "is_a_saddle": true, "energy_kJ_per_mol": 73.4, "changing_bonds_ang": ["Si–F 2.21", "O–H 1.04", "F–H 1.16", "O–H 1.47", "O–H 1.54", "O–H 1.18", "O–H 1.03"]}]}, "starts_in_the_search": 9616, "series": ["Si–OSi(OH)₃, with OH or CH₃ on the centre, in which what changes is the number of CH₃ groups on the centre", "Si(CH₃)₂(OH)–OSi(OH)₃ with each etchant"], "structures_ang": {"the separate cluster": ["C -1.664 -0.910 -0.909", "Si -0.619 0.606 -0.690", "C -1.565 2.160 -0.373", "O 0.305 0.890 -2.043", "O 0.395 0.354 0.603", "Si 1.507 -0.629 1.241", "O 2.717 0.199 1.962", "O 0.925 -1.511 2.490", "O 2.026 -1.560 -0.007", "H -2.238 -1.118 0.008", "H -1.037 -1.790 -1.127", "H -2.376 -0.781 -1.740", "H -0.884 3.019 -0.255", "H -2.253 2.375 -1.207", "H -2.163 2.066 0.548", "H 0.799 0.147 -2.421", "H 3.251 0.804 1.426", "H 0.165 -2.091 2.334", "H 2.707 -2.229 0.160"], "the reactants' complex": ["C -2.016 1.918 1.239", "Si -0.344 2.066 0.462", "C 0.659 3.519 1.004", "O -0.472 2.138 -1.192", "O 0.488 0.651 0.850", "Si 2.051 0.118 0.908", "O 2.971 0.962 -0.139", "O 2.036 -1.486 0.652", "O 2.701 0.304 2.396", "F -1.953 0.306 -2.381", "O -2.050 -3.539 0.414", "P -1.419 -2.183 -0.009", "O -2.561 -1.511 -0.821", "O -1.205 -1.403 1.348", "O -0.122 -2.284 -0.764", "O -0.628 -5.063 1.923", "O 0.144 -0.855 -2.914", "O 1.695 1.197 -2.528", "H -1.930 1.760 2.326", "H -2.578 1.074 0.811", "H -2.596 2.840 1.068", "H 0.866 3.461 2.085", "H 0.118 4.459 0.808", "H 1.621 3.558 0.470", "H -1.101 1.505 -1.628", "H 2.643 1.060 -1.066", "H 1.302 -1.859 0.102", "H 2.972 1.191 2.675", "H 0.221 -5.286 1.507", "H -1.474 -4.137 1.013", "H -2.318 -0.729 -1.454", "H -0.603 -0.615 1.262", "H -0.390 -4.608 2.747", "H -0.758 -0.349 -2.804", "H 0.165 -1.458 -2.097", "H 0.856 -0.139 -2.808", "H 0.954 1.749 -2.168", "H 2.054 1.667 -3.297"], "saddle 1": ["C 2.365 2.219 0.301", "Si 1.189 0.857 0.717", "C 0.757 0.434 2.460", "O 2.272 -0.544 0.336", "O 0.091 0.437 -0.441", "Si -0.724 0.980 -1.720", "O 0.162 0.856 -3.093", "O -1.219 2.501 -1.459", "O -1.944 -0.137 -1.823", "F -0.435 2.611 0.967", "O -0.652 -4.555 0.408", "P -0.413 -2.973 0.362", "O -0.730 -2.616 -1.163", "O 1.037 -2.703 0.667", "O -1.442 -2.364 1.273", "O -3.043 -0.547 0.638", "O 2.683 -0.439 -2.259", "O -2.529 1.543 1.924", "H 2.575 2.217 -0.782", "H 3.319 2.051 0.826", "H 1.971 3.204 0.580", "H 1.594 -0.100 2.936", "H -0.126 -0.221 2.483", "H 0.535 1.338 3.043", "H 2.516 -0.547 -0.648", "H 0.473 1.665 -3.528", "H -0.992 2.752 -0.508", "H -2.512 -0.180 -2.608", "H -1.679 1.973 1.582", "H 0.069 -5.082 0.023", "H -1.221 -1.780 -1.333", "H 1.785 -1.457 0.489", "H -2.381 -1.306 0.921", "H -2.819 -0.359 -0.309", "H 2.784 -1.319 -2.656", "H 1.866 -0.073 -2.656", "H -2.817 0.323 1.193", "H -2.367 1.340 2.858"], "intermediate 1": ["C 2.499 2.246 0.468", "Si 1.079 1.116 0.894", "C 0.904 0.224 2.520", "O 2.338 -0.440 0.268", "O 0.089 0.621 -0.359", "Si -0.663 0.953 -1.724", "O 0.389 0.787 -2.964", "O -1.304 2.446 -1.855", "O -1.856 -0.206 -1.780", "F -0.026 2.387 1.357", "O -0.603 -4.583 0.498", "P -0.413 -3.001 0.318", "O -1.003 -2.776 -1.152", "O 1.062 -2.765 0.368", "O -1.270 -2.259 1.321", "O -2.971 -0.596 0.674", "O 2.961 -0.107 -2.362", "O -2.583 1.673 1.789", "H 2.728 2.182 -0.608", "H 3.408 1.944 1.012", "H 2.275 3.294 0.712", "H 1.416 -0.745 2.571", "H -0.162 0.072 2.746", "H 1.312 0.873 3.313", "H 2.610 -0.343 -0.682", "H 0.183 1.137 -3.845", "H -2.000 2.723 -1.240", "H -2.455 -0.232 -2.544", "H -1.647 1.959 1.673", "H -1.532 -4.868 0.550", "H -1.301 -1.859 -1.365", "H 1.859 -1.315 0.312", "H -2.238 -1.315 0.982", "H -2.756 -0.423 -0.278", "H 3.131 -0.952 -2.806", "H 2.083 0.184 -2.694", "H -2.807 0.294 1.167", "H -2.738 1.670 2.747"], "saddle 2": ["C 1.679 2.995 -0.146", "Si 0.517 1.585 0.238", "C 0.272 0.953 1.979", "O -0.475 0.933 -1.071", "O 1.667 0.227 -0.214", "Si 2.763 0.046 -1.383", "O 4.280 0.508 -0.987", "O 2.480 0.948 -2.720", "O 2.725 -1.574 -1.737", "F -0.871 2.736 0.437", "O 0.584 -3.161 -1.561", "P -0.349 -2.569 -0.427", "O -1.138 -1.376 -1.031", "O 0.614 -2.003 0.691", "O -1.222 -3.639 0.123", "O -3.152 1.600 1.253", "O -3.356 -0.745 0.275", "O -3.097 -2.714 1.862", "H 1.537 3.328 -1.187", "H 2.737 2.719 -0.022", "H 1.463 3.854 0.506", "H 1.149 0.407 2.354", "H -0.591 0.268 2.014", "H 0.052 1.789 2.660", "H -1.301 1.424 -1.212", "H 4.687 0.142 -0.188", "H 1.602 0.896 -3.126", "H 3.399 -1.926 -2.340", "H -2.680 -2.507 2.713", "H 1.398 -2.607 -1.729", "H -0.739 -0.251 -1.083", "H 1.099 -1.160 0.426", "H -3.253 0.202 0.680", "H -2.334 2.071 0.960", "H -2.548 -0.938 -0.291", "H -3.317 -1.467 1.015", "H -2.388 -3.144 1.315", "H -3.892 2.151 0.954"], "intermediate 2": ["C 2.152 2.661 -0.251", "Si 0.736 1.492 0.099", "C 0.352 0.968 1.854", "O -0.231 0.948 -1.234", "O 1.728 -0.071 -0.238", "Si 2.611 -0.449 -1.537", "O 4.206 -0.097 -1.466", "O 2.096 0.362 -2.865", "O 2.418 -2.090 -1.714", "F -0.455 2.856 0.223", "O 0.063 -3.285 -1.400", "P -0.715 -2.533 -0.255", "O -1.415 -1.277 -0.916", "O 0.353 -2.005 0.761", "O -1.719 -3.411 0.385", "O -3.407 -0.202 0.555", "O -3.178 -2.049 2.285", "O -2.834 2.178 1.213", "H 2.204 2.885 -1.329", "H 3.120 2.233 0.048", "H 2.012 3.616 0.278", "H 1.127 0.313 2.276", "H -0.606 0.424 1.891", "H 0.249 1.856 2.495", "H -0.941 1.570 -1.459", "H 4.766 -0.572 -0.835", "H 1.171 0.661 -2.793", "H 3.000 -2.560 -2.332", "H -1.967 2.476 0.841", "H 0.966 -2.895 -1.600", "H -0.870 -0.419 -1.105", "H 0.968 -1.260 0.421", "H -3.348 -0.859 1.353", "H -3.151 0.767 0.838", "H -2.602 -1.842 3.037", "H -2.645 -2.643 1.699", "H -3.498 2.788 0.855", "H -2.718 -0.534 -0.081"], "saddle 3": ["C 2.195 2.570 -0.193", "Si 0.678 1.538 0.133", "C 0.301 0.931 1.856", "O -0.223 0.961 -1.211", "O 1.719 -0.175 -0.218", "Si 2.605 -0.520 -1.541", "O 4.214 -0.292 -1.396", "O 2.064 0.367 -2.807", "O 2.405 -2.141 -1.780", "F -0.431 2.896 0.249", "O 0.000 -3.340 -1.412", "P -0.690 -2.551 -0.220", "O -1.446 -1.313 -0.896", "O 0.419 -1.996 0.684", "O -1.697 -3.415 0.448", "O -3.392 -0.247 0.607", "O -3.078 -2.044 2.369", "O -2.878 2.179 1.199", "H 2.332 2.731 -1.274", "H 3.105 2.090 0.196", "H 2.092 3.558 0.280", "H 1.096 0.292 2.263", "H -0.637 0.355 1.864", "H 0.164 1.796 2.522", "H -0.926 1.572 -1.484", "H 4.569 0.610 -1.433", "H 1.144 0.675 -2.690", "H 2.976 -2.597 -2.418", "H -2.019 2.504 0.846", "H 0.898 -2.976 -1.644", "H -0.906 -0.477 -1.091", "H 1.094 -1.115 0.272", "H -3.298 -0.881 1.422", "H -3.153 0.729 0.857", "H -2.476 -1.813 3.094", "H -2.557 -2.638 1.769", "H -3.554 2.761 0.818", "H -2.710 -0.585 -0.040"], "the products' complex": ["C 1.363 2.115 1.373", "Si -0.472 2.099 1.190", "C -1.442 1.174 2.453", "O -0.936 1.529 -0.298", "O 2.445 -0.218 -1.362", "Si 1.680 0.385 -2.662", "O 2.796 0.768 -3.787", "O 0.829 1.765 -2.355", "O 0.563 -0.696 -3.170", "F -0.961 3.661 1.240", "O -0.243 -2.701 -1.624", "P -0.535 -1.985 -0.254", "O -1.688 -0.941 -0.517", "O 0.671 -1.322 0.332", "O -1.140 -3.142 0.586", "O -1.165 -2.790 3.101", "O -2.006 -0.192 -3.388", "O 1.109 -1.325 3.030", "H 1.834 2.678 0.551", "H 1.755 1.087 1.357", "H 1.652 2.584 2.327", "H -2.523 1.306 2.286", "H -1.199 1.527 3.468", "H -1.212 0.099 2.396", "H -0.343 1.691 -1.075", "H 3.533 0.160 -3.954", "H 1.315 2.597 -2.237", "H -0.375 -0.400 -3.373", "H 1.024 -0.422 3.371", "H 0.124 -2.061 -2.302", "H -1.412 0.031 -0.417", "H 1.867 -0.632 -0.669", "H -1.917 -2.246 3.383", "H -1.190 -2.991 1.612", "H -2.267 0.742 -3.412", "H -2.186 -0.478 -2.473", "H 1.013 -1.239 2.052", "H -0.360 -2.217 3.221"], "saddle 4": ["C -3.276 0.294 0.527", "Si -1.918 -0.542 -0.433", "C -1.965 -0.619 -2.296", "O -0.522 -1.121 0.464", "O -0.869 1.125 -0.428", "Si 0.347 1.695 -1.359", "O -0.275 2.853 -2.324", "O 1.527 2.317 -0.419", "O 1.065 0.496 -2.239", "F -2.528 -2.135 -0.231", "O 2.815 -2.475 0.977", "P 2.897 -1.090 0.426", "O 4.332 -0.521 0.854", "O 2.924 -1.122 -1.166", "O 1.815 -0.105 0.845", "O 0.928 1.113 3.069", "O -0.918 2.286 1.699", "O 0.289 -3.458 1.001", "H -4.225 -0.243 0.378", "H -3.411 1.345 0.235", "H -3.049 0.268 1.606", "H -1.177 -1.290 -2.677", "H -2.929 -1.059 -2.598", "H -1.869 0.357 -2.792", "H 0.349 -0.615 0.602", "H 0.303 3.291 -2.967", "H 1.882 1.635 0.194", "H 0.599 0.085 -2.983", "H 1.251 -3.203 0.997", "H 1.348 0.583 2.345", "H 4.515 0.383 0.545", "H 2.252 -0.526 -1.599", "H -1.784 2.218 2.134", "H 0.597 0.464 3.708", "H -0.234 1.825 2.305", "H -0.936 1.712 0.668", "H 0.186 -4.100 0.281", "H -0.333 -2.120 0.651"]}, "run_times": ["search by a learned potential (OrbMol-v2) plus a model of solvation (38 atoms): 1,075 s on 32 vCPUs (AMD EPYC).", "convergence of saddles, with the descents to their ends, by B3LYP-D4 in C-PCM water, in PySCF, 4 runs (38 atoms): 1,588 to 3,042 s each on 16 vCPUs (AMD EPYC, Intel Xeon).", "relaxation of the lowest candidates by B3LYP-D4 in C-PCM water, in PySCF, 7 runs (38 atoms): 125 to 1,200 s each on 16 vCPUs (AMD EPYC, Intel Xeon).", "vibrations by B3LYP-D4 in C-PCM water, in PySCF, 16 runs (38 atoms): 809 to 1,640 s each on 32 vCPUs (AMD EPYC, Intel Xeon).", "def2-TZVPD single points in PySCF, in four functionals in SMD water, and in ωB97M-V also in C-PCM and a vacuum, 9 runs (38 atoms): 772 to 1,192 s each on 16 vCPUs (AMD EPYC, Intel Xeon).", "search by a learned potential (OrbMol-v2) plus a model of solvation, 3 runs (12 to 19 atoms): 17 to 689 s each on 16 vCPUs (AMD EPYC, Intel Xeon).", "relaxation of the lowest candidates by B3LYP-D4 in C-PCM water, in PySCF, 2 runs (19 atoms): 268 to 320 s each on 8 vCPUs (AMD EPYC).", "vibrations by B3LYP-D4 in C-PCM water, in PySCF, 2 runs (19 atoms): 299 to 309 s each on 16 vCPUs (AMD EPYC, Intel Xeon).", "search by a learned potential (OrbMol-v2) plus a model of solvation, 2 runs (2 to 9 atoms): 11 to 208 s each on 4 vCPUs (AMD EPYC).", "relaxation of the lowest candidates by B3LYP-D4 in C-PCM water, in PySCF, 3 runs (2 to 12 atoms): 12 to 57 s each on 4 vCPUs (AMD EPYC).", "vibrations by B3LYP-D4 in C-PCM water, in PySCF, 3 runs (2 to 12 atoms): 7 to 175 s each on 4 vCPUs (AMD EPYC).", "def2-TZVPD single points in PySCF, in four functionals in SMD water, and in ωB97M-V also in C-PCM and a vacuum, 5 runs (2 to 19 atoms): 11 to 673 s each on 4 vCPUs (AMD EPYC, Intel Xeon)."]}